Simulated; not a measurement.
{"formula": "Rh2VAl", "space_group": "I4/mmm", "property": "optical response and colour of a metal", "method": {"name": "r²SCAN", "program": "dft", "known_error": "In our tests on 21 metals, its reflectance near 633 nm missed the measured one by 4 percentage points in the median, but by 19 to 28 in copper, TiN and AuAl₂, and in an earlier test by 38 in VN."}, "notes": ["The spectrum is that of independent particles, without local fields or spin–orbit coupling. The free electrons' damping isn't calculated, but taken as 0.1 eV. The transitions between bands are smeared by 0.1 eV, and their lifetimes, which would smooth peaks and dips, are left out.", "A reflectance is a flat surface's at normal incidence, and the colour is that of its mirror reflection in daylight. They and ε are means over polarisations. The film is free-standing and has that mean ε, and the sunlight is AM1.5G. The sphere is far smaller than the wavelength, and a value for a range is a mean over photon energy. The dip is the lowest clear local minimum from 390 to 750 nm, and its place is only rough.", "These are the figures of the magnetic order that is given, and can change much with that order. The plasma energy and colour can be far off if the moments are false.", "The lowest plasmon is taken as the first energy at which ε₁ rises through zero with an ε₂ under 2, or under 5 if that zero is sharp. The strongest peak of energy loss can lie far higher. Over 8 eV ε₁ often grazes zero, so the plasmon can be many eV wide, and another zero could have counted. Its energy hasn't been tested against measurement.", "The remaining notes are on the crystal's structure and ground state.", "r²SCAN can give a metal moments that are too large, or that the real one lacks, and can choose the wrong order."], "values": {"unscreened_plasma_energy_of_free_electrons_eV": 4.4, "least_unscreened_plasma_energy_over_polarisations_eV": 2.59, "polarisation_of_plasmon_and_onset": "along c", "lowest_plasmon_eV": 17.61, "interband_onset_eV": null, "reflectance_percent": {"450 nm": 54, "550 nm": 57, "633 nm": 54, "650 nm": 53}, "permittivity_at_633_nm": {"ε1": 12, "ε2": 29}, "dip_in_reflectance": {"wavelength_nm": 740, "reflectance_percent": 51}, "interband_ε2": {"0.5 eV": 33, "0.75 eV": 36, "1 eV": 30, "1.25 eV": 22, "1.5 eV": 20, "2 eV": 30, "3 eV": 20, "5 eV": 8.8}, "colour_CIELAB": {"L*": 80, "a*": -2, "b*": 1, "C*": 2}, "sunlight_absorbed_by_an_opaque_piece_percent": 42, "daylight_through_a_10_nm_film_percent": 15, "width_of_hyperbolic_range_eV": 0.0, "absorption_of_a_small_sphere_in_water_um2_per_um3": {"400 to 700 nm": 10, "700 to 1350 nm": 4.8}, "mean_interband_ε2_from_800_to_2500_nm": 28}, "structure": {"cell": {"a": 4.031, "c": 6.68}, "sites": [["Rh", "4d", 0, 0.5, 0.25], ["V", "2a", 0, 0, 0], ["Al", "2b", 0, 0, 0.5]], "relaxed_in": "r²SCAN", "starting_structure": "a calculated one from the Alexandria database"}, "ground_state": {"method": "r²SCAN", "program": "dft", "energy_above_hull_meV_per_atom": 46, "magnetic_order": "ferromagnetic"}, "notes_on_the_results": {"notes": ["The free electrons' plasma energy is 4.40 eV (2.6 across c and 6.7 along c). The plasmon is given for light polarised along c, where the crystal conducts best. That polarisation's ε₁ first rises through zero at 1.65 eV, but with an ε₂ of 12 that is too damped to count as a plasmon. The lowest zero that is sharp, or has little loss, is the plasmon at 17.61 eV.", "Up to 8 eV, the mean ε₂ of the transitions between bands has local peaks of 37 at 0.7 eV and 30 at 2.1 eV. For light polarised along c, the ε₂ of the transitions between bands is already over 1 at 0.3 eV, the lowest energy that is looked at, so no onset is given. A clear window, in which it stays under 1 just above the plasmon, is looked for only where the plasmon lies under 5 eV.", "At 633 nm, by axis, ε is 14 + 37i across c and 7.5 + 14i along c. Depending on the polarisation, it reflects 59% across c and 43% along c, a contrast of 17 points by the unrounded values.", "The absorption of a small sphere of it in water has no strong, clear peak between 0.5 and 5 eV, but rises to 60 μm² per μm³ by 5 eV. The sphere's plasmon needs ε₁ near −3.5 and a small ε₂.", "From 0.32 eV to 1.64 eV, ε₁ is negative for one polarisation and positive for another, and that is the widest of several such stretches. But to count as hyperbolic it has to be larger in size than ε₂ in both, and no such range is 0.05 eV wide. Within that stretch it comes nearest at 0.58 eV, where ε is 29 + 41i across c and −104 + 49i along c."]}, "run_times": {"this_property": ["r²SCAN single point with independent-particle optics (4 atoms, 4,608 k-points, 2,304-point k-mesh for the optics, 59 bands, k·p interpolation between the k-points, spin-polarised): 2.1 min on 4 vCPUs (Intel Xeon)."]}}